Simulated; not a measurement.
{"formula": "TlCuTcBr6", "space_group": "P312", "property": "band gap", "method": {"name": "HSE06, without phonons or spin–orbit coupling", "program": "dft", "known_error": "In our one test on a magnet of a 4d or 5d metal HSE06's gap was about 2 eV wider than the measured one, and in 44 magnetic insulators of 3d metals it missed by 0.7 eV on average."}, "notes": ["Whether the gap is direct is judged in the zone of the magnetic cell, which is twice as large as the crystal's primitive cell and folds its bands.", "Spin–orbit coupling, which is left out, may change this gap.", "The remaining notes are on the crystal's structure and ground state.", "r²SCAN binds monovalent Cu in halides too weakly against divalent Cu and the metal, by 0.3 to 0.5 eV for each Cu atom in our tests against measurement. So it makes the real CuCl, CuBr and CuI unstable, and halides with less Cu too stable.", "r²SCAN+rVV10 can choose the wrong magnetic order, or give one to a crystal that really has none."], "caution": "The crystal's structure or ground state is in some doubt; see the notes after the results.", "structure": {"cell": {"a": 6.682, "c": 7.049}, "sites": [["Tl", "1a", 0, 0, 0], ["Cu", "1d", "1/3", "2/3", 0.5], ["Tc", "1f", "2/3", "1/3", 0.5], ["Br", "6l", 0.3728, 0.0113, 0.7054]], "relaxed_in": "r²SCAN+rVV10", "starting_structure": "a calculated one from the Alexandria database"}, "values": {"band_gap_eV": 1.17, "gap_type": "indirect", "least_direct_gap_eV": 1.21, "band_gap_with_spin_orbit_eV": null}, "ground_state": {"method": "r²SCAN+rVV10", "program": "dft", "energy_above_hull_meV_per_atom": 69, "band_gap_eV": 0.28, "band_gap_with_spin_orbit_eV": 0.27, "magnetic_order": "antiferromagnetic"}, "notes_on_the_results": {"notes": ["HSE06 with spin–orbit coupling isn't set up here for magnets. The change that the coupling makes in r²SCAN+rVV10 would leave a gap of 1.15 eV, but what it does to this partly filled shell there needn't hold in HSE06.", "The remaining notes are on the crystal's structure and ground state.", "A non-collinear magnetic order, of which none was calculated, is likely to be lower."]}, "run_times": {"this_property": ["HSE06 single point with band energies (18 atoms, 18 k-points, bands at 6 k-points, spin-polarised): 2.1 min on 16 vCPUs (Intel Xeon)."]}}